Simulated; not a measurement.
{"formula": "La6Au2Al", "space_group": "Immm", "property": "relaxed structure and formation energy", "method": {"name": "r²SCAN", "program": "our DFT code", "known_error": "On alloys and other crystals with few anions or none in our tests, it missed measured formation enthalpies by 0.05 eV per atom and volumes by 1.5% on average. Its competing phases and elements may have used any of our builds. Put on one zero, their energies agreed within 0.13 meV per atom in nine of ten, but about one magnetic run in fifty ended in another state."}, "notes": ["The values with spin–orbit coupling rest on a further run, with no atom moved. All the others leave it out. In our tests on six compounds, our DFT code and VASP differed by 0.01 eV per atom on average in the coupling's effect on the formation energy.", "The hull is built from a list of measured and predicted phases of these elements, in the same method. Most of those were relaxed by a learned potential and then loosely by DFT, which in a few left the potential's cell as it was.", "In our tests the cohesive energies of 22 transition metals missed by 0.4 eV per atom on average, and a compound carries its elements' errors in proportion.", "The states at the Fermi level are averaged over about 0.1 eV.", "A label such as La1 counts that element's sites, in the structure's order.", "The formation energy is relative to double hcp La, fcc Au and fcc Al.", "Our list of phases has no other structure of this formula, so none was compared."], "caution": "Some of these results are doubtful; see the notes after them.", "structure": {"cell": {"a": 10.574, "b": 10.026, "c": 10.788}, "sites": [["La", "8l", 0, 0.2004, 0.1574], ["La", "8m", 0.3135, 0, 0.2499], ["La", "8n", 0.3347, 0.2803, 0], ["Au", "4e", 0.1846, 0, 0], ["Au", "4i", 0, 0, 0.3623], ["Al", "2b", 0, 0.5, 0.5], ["Al", "2d", 0.5, 0, 0.5]], "relaxed_in": "r²SCAN", "before_relaxation": {"source": "a guess, made by putting other elements into a known structure and scaling its cell", "space_group": "Immm", "cell": {"a": 10.127, "b": 10.42, "c": 10.687}, "sites": [["La", "8l", 0, 0.2177, 0.1797], ["La", "8m", 0.2939, 0, 0.2407], ["La", "8n", 0.3167, 0.2756, 0], ["Au", "4e", 0.1422, 0, 0], ["Au", "4i", 0, 0, 0.3712], ["Al", "2b", 0, 0.5, 0.5], ["Al", "2d", 0.5, 0, 0.5]]}}, "values": {"formation_energy_eV_per_atom": -0.465, "energy_above_hull_meV_per_atom": 66, "cohesive_energy_eV_per_atom": 4.25, "band_gap_eV": 0.0, "states_at_fermi_level_per_eV_per_atom": 1.15, "unenhanced_sommerfeld_coefficient_mJ_per_K2_per_mol_of_atoms": 2.7, "density_g_per_cm3": 7.28, "volume_Å3_per_atom": 31.77, "magnetic_order": "none", "formation_energy_with_spin_orbit_eV_per_atom": -0.484, "band_gap_with_spin_orbit_eV": 0.0, "states_at_fermi_level_with_spin_orbit_per_eV_per_atom": 1.13, "dimensions_of_bonding": 3, "is_polar": false, "nearest_neighbours_Å": {"Au–Au": 2.97, "La–Au": 2.99, "La–Al": 3.31}, "neighbours": {"La1": "3 Au (1 at 2.99 and 2 at 3.28 Å), 10 La at 3.40 to 4.09 Å and 1 Al at 3.45 Å", "La2": "2 Au at 3.02 and 3.53 Å, 2 Al at 3.34 Å and 9 La at 3.73 to 4.00 Å", "La3": "3 Au (2 at 3.18 and 1 at 3.23 Å), 2 Al at 3.31 and 4.17 Å and 9 La at 3.50 to 4.09 Å", "Au1": "8 La (2 at 3.02, 2 at 3.23 and 4 at 3.28 Å) and 1 Al at 3.34 Å", "Au2": "1 Au at 2.97 Å and 8 La (2 at 2.99, 4 at 3.18 and 2 at 3.53 Å)", "Al1": "8 La (4 at 3.31 and 4 at 3.34 Å) and 2 Au at 3.34 Å", "Al2": "12 La (4 at 3.34, 4 at 3.45 and 4 at 4.17 Å) [distorted icosahedron]"}, "lowest_mixture_of_other_formulas": [{"formula": "La2Au", "space_group": "Pnma", "share_of_atoms": 0.667, "formation_energy_eV_per_atom": -0.632, "structure_is_from": "the Materials Project"}, {"formula": "La3Al", "space_group": "P6_3/mmc", "share_of_atoms": 0.222, "formation_energy_eV_per_atom": -0.259, "structure_is_from": "the Materials Project"}, {"formula": "LaAl", "space_group": "Cmcm", "share_of_atoms": 0.111, "formation_energy_eV_per_atom": -0.466, "structure_is_from": "the Materials Project"}], "energy_above_that_mixture_meV_per_atom": 66}, "notes_on_the_results": {"notes": ["DFT reaches this structure both by itself and after a learned potential has taken the relaxation's first steps. No distortion of lower symmetry was looked for, except any that an order of spins or orbitals brings, so the crystal may be unstable against one.", "The crystal's relaxation moved far from the starting structure.", "No lower state came from starting with parallel or opposed spins."]}, "run_times": {"relaxation_and_ground_state": ["The learned potential PET-MAD, first guess at the structure, which DFT may not use (18 atoms): 10 s on 4 vCPUs (AMD EPYC).", "Our DFT code, r²SCAN single point, 4 runs (18 atoms): from 42 s (72 k-points, light settings) to 96 s (16 k-points, spin-polarised) on 4 vCPUs (Intel Xeon), summing to 4.3 min.", "Our DFT code, r²SCAN single point, 14 runs: from 14 s (18 atoms, 72 k-points, spin-polarised, light settings) to 2.5 min (36 atoms, 32 k-points, spin-polarised, light settings) on 16 vCPUs, summing to 12 min.", "Our DFT code, r²SCAN relaxation, 2 runs (18 atoms): 16 s (3×3×3 k-mesh, 8 steps) and 34 s (72 k-points, 9 steps) on 16 vCPUs (AMD EPYC).", "Our DFT code, r²SCAN single point with band energies (18 atoms, 96 k-points, bands at 90 k-points): 36 s on 16 vCPUs (AMD EPYC).", "Our DFT code, r²SCAN single point with density of states (18 atoms, 32 k-points, 256-point k-mesh for the density of states): 14 s on 16 vCPUs (AMD EPYC).", "Our DFT code, r²SCAN+SOC single point with density of states (18 atoms, 32 k-points, 256-point k-mesh for the density of states): 58 s on 16 vCPUs (AMD EPYC).", "Together these used 4.2 vCPU-hours."]}}